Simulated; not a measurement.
{"subject": "A step of wet etching: the Si–H bond of Si(OH)–H on an edge of a ten-atom cage cut from silicon and capped with H, as on a (100) face, attacked in water by H₃O⁺ (hydrolysis), with 3 further water molecules", "context": "The cluster is a free molecule that stands for one site of silicon, with no lattice to hold it. The etchant is met in acid baths. Clusters and etchants are crossed systematically, so this needn't be a workable etch, and one step's rate isn't a film's etch rate.", "cluster_smiles": "O[Si:1]1([H:2])[SiH]2[SiH2][SiH]3[SiH2][SiH]([SiH2]2)[SiH2][SiH]1[SiH2]3", "etchant_smiles": "[OH3+:3]", "numbered_atoms": "1 is the centre, 2 leaves it, and 3 or an atom like it attacks. Protons on N, O, S and halogens are free to move, so the names are of the starting forms.", "total_charge": 1, "method": {"search": "A learned potential (OrbMol-v2), with a correction for the solvent that we fitted to DFT, searched at random for the complexes, intermediates and saddles, with protons passing directly or by way of the other molecules. It kept only paths on which the named etchant breaks the named bond, though a water may bind the centre too, and which leave the cluster's other bonds whole. So an attack by another of the molecules, on another bond or on a capping group may be faster. Most of that search ran on a quicker network that we taught to copy the potential, which then refined the lowest. All structures are closed shells, so no path by way of radicals, or of the solid's own electrons and holes, was searched.", "structures_and_vibrations": "B3LYP-D4 in PySCF, in a C-PCM continuum of water with SMD's radii (but at least 2 Å for metals), then converged the lowest candidates, followed each saddle downhill to both its ends by relaxations in short steps, and gave the vibrations, by differences of its forces. Its basis is def2-SVP on H to F, and def2-TZVP on heavier atoms without the main groups' f functions, with diffuse functions on N, chalcogens and halogens. Every structure, vibration and energy here is from DFT or beyond. ", "energies": "Final energies are single points by PySCF, in the def2-TZVPD basis with density fitting, in SMD's continuum of water at 25 °C, with SMD18's radii for Br and I and at least 2 Å for each metal. Elements past Kr have def2's scalar-relativistic core potentials, and there is no other relativity, no spin–orbit coupling and no counterpoise correction. The second continuum is C-PCM, with 1.2 times the van der Waals radii (1.32 Å for H, and at least 2.4 Å for metals) and no surface tensions. The values in a vacuum are on the same structures. There most ions with two or more negative charges don't bind their last electrons, which only the basis holds in. CCSD(T) is a composite estimate of its basis limit in a vacuum, with ωB97M-V's solvation energy added: Hartree–Fock in quadruple zeta, MP2's correlation extrapolated from triple and quadruple zeta (both by PySCF), and Psi4's DLPNO-CCSD(T) less its local MP2 in triple zeta, with its normal cut-offs, but for a tight one on pairs and looser ones on triples. The bases are jun-cc-pV(n+d)Z for H, B to F and Al to Cl, cc-pwCVnZ for the d block, and aug-cc-pwCVnZ less its highest diffuse shell for the heavier p block, with core potentials from Cu on. The d block's outer cores and the heavier p block's d shells are correlated, and other cores are frozen. On 14 small reactions of ours, the local approximation was 0.014 eV (0.6% of their mean size) from canonical CCSD(T) on average, and at most 0.04 eV (3%), and bound every complex a little too weakly.", "charges_and_bond_orders": "Charges, Wiberg's bond orders (both in intrinsic atomic orbitals) and frontier levels are ωB97M-V's in SMD. Atoms are numbered by their lines in that point's own structure, and angles are in degrees.", "free_energies": "A free energy adds to each method's energy the zero-point and thermal terms of a rigid rotor and harmonic oscillator, with Grimme's free-rotor entropy for soft modes, at 1 mol/L. Each state is the lowest arrangement that was found for it, with no symmetry number or entropy of conformers, so values are for one bond. Changes of conformer and of hydrogen bonds, the moves of protons away from an intermediate's centre or within the reactants' and products' complexes, and a metal's uptake of water are all taken to be fast.", "barriers_and_rates": "The barrier is the largest rise in free energy along the path, from the separate reactants, their complex, or any intermediate that is reached before that rise's top. B3LYP-D4, with estimated thermal terms, judges which minima off the path are so reached. But where such a minimum seemed deep enough to raise the barrier, and its way in lay within about 30 kJ/mol of that top, ωB97M-V at 25 °C settles it for all methods. Every method's barrier is along the path that is lowest by ωB97M-V, which needn't be its own lowest. Rates are Eyring's, with no tunnelling or recrossing. The continuum is that of pure water at 25 °C at every temperature, which is a rough stand-in for a hot or concentrated bath, and its own entropy is counted in the energy. Bringing molecules together costs a gas's entropy here, so a barrier from the separate reactants probably grows too fast with temperature, by roughly 15 kJ/mol in 100 K, and these rates give no reliable activation energy."}, "known_errors": "These calculations missed their check against measurements, in every method. On 31 measured rates of molecules in water, ωB97M-V's barriers are 13 kJ/mol (17%) off on average, which is over a hundredfold in rate. It orders 49 of 53 clearly different pairs of molecules' rates rightly, but its differences are about as far off as the measured ones are large. Against 19 etch rates of Si, Ge and their compounds, each taken as one site's barrier, it's 27 kJ/mol (30%) off, and orders only 16 of 21 clear pairs rightly, so it doesn't predict selectivities. Its 22 activation energies are 30 kJ/mol (51%) too low on average. No molecule tested an oxidation, fluoride's attack on Si, or any bond of Si or Ge but Si–O, and nothing tested HfO₂, ZrO₂, a low-k film or any III–V compound but AlN. For Si–Si and Si–H bonds, ωB97M-V's barriers are 4 kJ/mol (5%) off on average against five etch rates of silicon, in baths with no oxidant. H₃O⁺ has to stay beside the bond, and one of its own few waters attacks, so its barrier is probably higher than in a bath. Water's own path also runs in such a bath, so a barrier above water's doesn't mean that this etchant slows the step. In our own tests, three new searches in place of the one, with an earlier and less thorough way of following them up, moved 102 barriers by 4 kJ/mol (6%) on average, 13 of them by over 10, and by at most 26. Converging and vibrating the structures again in a triple-zeta basis on every atom moved 21 smaller cases' barriers by 1.2 kJ/mol (1.4%) on average, and by at most 4. The forces leave out the grid's response. Adding it, on a finer grid, moved 34 structures' free energies by 0.3 kJ/mol on average (0.4% of a typical barrier), and by at most 3.", "separate_reactants": {"about": "The zero of every level is the cluster alone at 1 mol/L, and the etchant together with its waters at 1 mol/L, each in the continuum.", "cluster": {"centre": "Si2", "centre's_charge": 0.74, "centre's_neighbours": [{"atoms": "Si2–H13", "group": "H, which leaves", "length_ang": 1.492, "bond_order": 0.9, "charge": -0.15}, {"atoms": "Si2–O1", "group": "OH", "length_ang": 1.675, "bond_order": 0.75, "charge": -0.9, "hydrogen_bonds_accepted": 0, "angle_from_the_leaving_atom": 110}, {"atoms": "Si2–Si3", "group": "SiH(Si)(Si)", "length_ang": 2.344, "bond_order": 0.97, "charge": 0.01, "angle_from_the_leaving_atom": 110}, {"atoms": "Si2–Si10", "group": "SiH(Si)(Si)", "length_ang": 2.351, "bond_order": 0.94, "charge": -0.02, "angle_from_the_leaving_atom": 109}], "highest_filled_eV": -9.195, "lowest_empty_eV": 0.374}, "etchant_with_its_waters": {"molecules": "H₃O⁺ + 3 H₂O", "highest_filled_eV": -12.24, "imaginary_modes_counted_as_real_per_cm": ["30i"]}}, "mechanism": "direct: no adduct of the new group was found to lie on the path", "lowest_path_found": [{"point": "the reactants' complex", "molecules": "Si₁₀H₁₆O + H₃O⁺ + 3 H₂O", "free_energy_at_25_C_kJ_per_mol": {"ωB97M-V": 28.0, "PBE0-D3(BJ)": 19.4, "r²SCAN-D4": 23.9, "LC-ωPBE-D3(BJ)": 27.4, "ωB97M-V in C-PCM": 33.5}, "energy_without_thermal_terms_by_ωB97M-V_kJ_per_mol": -37.9, "centre": "Si2", "centre's_charge": 0.72, "centre's_neighbours": [{"atoms": "Si2–H3", "group": "H, which leaves", "length_ang": 1.486, "bond_order": 0.93, "charge": -0.12}, {"atoms": "Si2–O1", "group": "OH", "length_ang": 1.679, "bond_order": 0.73, "charge": -0.86, "hydrogen_bonds_accepted": 1, "angle_from_the_leaving_atom": 104}, {"atoms": "Si2–Si4", "group": "SiH(Si)(Si)", "length_ang": 2.351, "bond_order": 0.95, "charge": -0.01, "angle_from_the_leaving_atom": 110}, {"atoms": "Si2–Si11", "group": "SiH(Si)(Si)", "length_ang": 2.35, "bond_order": 0.95, "charge": -0.0, "angle_from_the_leaving_atom": 111}]}, {"point": "saddle 1", "what": "Between the two ends of its descents, Si2–O16 forms, Si2–H3 breaks and H33 moves from O14 to H3.", "unstable_mode_per_cm": "643i", "that_mode_mostly_changes": ["H3–H33", "O14–H33"], "free_energy_at_25_C_kJ_per_mol": {"ωB97M-V": 117.6, "PBE0-D3(BJ)": 111.6, "r²SCAN-D4": 106.9, "LC-ωPBE-D3(BJ)": 115.4, "ωB97M-V in C-PCM": 131.5}, "energy_without_thermal_terms_by_ωB97M-V_kJ_per_mol": 64.4, "centre": "Si2", "centre's_charge": 0.92, "centre's_neighbours": [{"atoms": "Si2–H3", "group": "H, which leaves", "length_ang": 1.651, "bond_order": 0.45, "charge": -0.27}, {"atoms": "Si2–O1", "group": "OH", "length_ang": 1.679, "bond_order": 0.73, "charge": -0.89, "hydrogen_bonds_accepted": 0, "angle_from_the_leaving_atom": 87}, {"atoms": "Si2–Si4", "group": "SiH(Si)(Si)", "length_ang": 2.354, "bond_order": 0.92, "charge": -0.01, "angle_from_the_leaving_atom": 88}, {"atoms": "Si2–Si11", "group": "SiH(Si)(Si)", "length_ang": 2.353, "bond_order": 0.92, "charge": -0.01, "angle_from_the_leaving_atom": 88}, {"atoms": "Si2–O16", "group": "OH₂", "length_ang": 1.933, "bond_order": 0.4, "charge": -0.71, "hydrogen_bonds_accepted": 0, "angle_from_the_leaving_atom": 179}], "other_changing_bonds": [{"atoms": "H3–H33", "length_ang": 1.031, "bond_order": 0.32}, {"atoms": "O14–H33", "length_ang": 1.176, "bond_order": 0.47}], "other_imaginary_modes_counted_as_real_per_cm": ["21i"]}, {"point": "the products' complex", "molecules": "Si₁₀H₁₆O₂ + H₃O⁺ + H₂ + 2 H₂O", "energy_without_thermal_terms_by_ωB97M-V_kJ_per_mol": -79.3, "centre": "Si2", "centre's_charge": 1.08, "centre's_neighbours": [{"atoms": "Si2–H3", "group": "H₂, which leaves", "length_ang": 5.105, "bond_order": 0, "charge": -0.0}, {"atoms": "Si2–O1", "group": "OH", "length_ang": 1.673, "bond_order": 0.73, "charge": -0.86, "hydrogen_bonds_accepted": 1}, {"atoms": "Si2–Si4", "group": "SiH(Si)(Si)", "length_ang": 2.35, "bond_order": 0.92, "charge": -0.03}, {"atoms": "Si2–Si11", "group": "SiH(Si)(Si)", "length_ang": 2.344, "bond_order": 0.94, "charge": -0.02}, {"atoms": "Si2–O16", "group": "OH", "length_ang": 1.671, "bond_order": 0.74, "charge": -0.86, "hydrogen_bonds_accepted": 1}], "imaginary_modes_counted_as_real_per_cm": ["27i"]}], "barrier": {"range_over_the_methods_kJ_per_mol": 24.6, "that_range_as_percent_of_ωB97M-V's_barrier": 21, "by_ωB97M-V_it_runs": "from the separate reactants to saddle 1", "its_parts_by_ωB97M-V_kJ_per_mol": {"energy_in_a_vacuum": 55.1, "the_continuum": 9.3, "zero_point_energy": -1.9, "thermal_enthalpy": -0.5, "minus_T_times_entropy": 55.6}, "the_same_rise_by_the_structures'_B3LYP-D4_kJ_per_mol": 135.2}, "rates": [{"celsius": 25, "barrier_by_ωB97M-V_kJ_per_mol": 117.6, "log10_of_the_rate_per_second_with_1_mol_per_L_of_etchant": {"ωB97M-V": -7.8, "PBE0-D3(BJ)": -6.8, "r²SCAN-D4": -5.9, "LC-ωPBE-D3(BJ)": -7.4, "ωB97M-V in C-PCM": -10.2}, "log10_of_the_dilute_rate_constant_from_the_separate_reactants_by_ωB97M-V_L_per_mol_s": -7.8}, {"celsius": 80, "barrier_by_ωB97M-V_kJ_per_mol": 127.9, "log10_of_the_rate_per_second_with_1_mol_per_L_of_etchant": {"ωB97M-V": -6.0, "PBE0-D3(BJ)": -5.2, "r²SCAN-D4": -4.5, "LC-ωPBE-D3(BJ)": -5.7, "ωB97M-V in C-PCM": -8.1}}, {"celsius": 160, "barrier_by_ωB97M-V_kJ_per_mol": 142.7, "log10_of_the_rate_per_second_with_1_mol_per_L_of_etchant": {"ωB97M-V": -4.3, "PBE0-D3(BJ)": -3.5, "r²SCAN-D4": -3.0, "LC-ωPBE-D3(BJ)": -4.0, "ωB97M-V in C-PCM": -5.9}}], "net_reaction": {"about": "That bond's reaction with the neutral reagent, between separate molecules in the continuum with no explicit water, each at 1 mol/L but for water, which is pure. Against eight measured equilibria, ωB97M-V's net reactions are 28 kJ/mol (109%) too favourable for the four in which HF replaces a borate's OH, and 6 (47%) off on average for the rest.", "smiles": "O + O[SiH]1[SiH]2[SiH2][SiH]3[SiH2][SiH]([SiH2]2)[SiH2][SiH]1[SiH2]3 >> O[Si]1(O)[SiH]2[SiH2][SiH]3[SiH2][SiH]([SiH2]2)[SiH2][SiH]1[SiH2]3 + [H][H]", "free_energy_at_25_C_kJ_per_mol": {"ωB97M-V": -74.9, "PBE0-D3(BJ)": -66.6, "r²SCAN-D4": -79.0, "LC-ωPBE-D3(BJ)": -70.9, "CCSD(T)": -71.5, "ωB97M-V in C-PCM": -82.5}, "energy_without_thermal_terms_by_ωB97M-V_kJ_per_mol": -62.3}, "other_saddles_or_held_points": {"about": "These are the structures' own B3LYP-D4 energies, with no thermal terms, above the reactants' complex. None is on the paths above.", "list": [{"between": ["the reactants' complex", "an adduct"], "is_a_saddle": true, "energy_kJ_per_mol": 47.7, "changing_bonds_ang": ["O–H 1.13", "Si–O 2.50", "O–H 1.30"]}, {"between": ["an adduct", "a side reaction's product"], "is_a_saddle": true, "energy_kJ_per_mol": 48.7, "changing_bonds_ang": ["O–Si 2.48", "O–H 1.11", "O–H 1.34"]}, {"between": ["the products' complex", "an adduct"], "is_a_saddle": true, "energy_kJ_per_mol": 118.7, "changing_bonds_ang": ["Si–H 1.66", "Si–O 1.92", "H–H 1.07", "O–H 1.15"]}, {"between": ["the products' complex", "a side reaction's product"], "is_a_saddle": true, "energy_kJ_per_mol": 121.6, "changing_bonds_ang": ["O–Si 1.93", "Si–H 1.67", "H–H 1.06", "O–H 1.17"]}]}, "starts_in_the_search": 9957, "series": ["Si–H on cages cut from silicon, in which what changes is the site", "Si(OH)–H on an edge of a ten-atom cage cut from silicon and capped with H, as on a (100) face with each etchant"], "structures_ang": {"the separate cluster": ["O -1.976 -3.058 0.695", "Si -0.884 -2.355 -0.363", "Si 1.015 -1.841 0.912", "Si 2.613 -0.806 -0.463", "Si 1.733 1.164 -1.385", "Si 1.101 2.618 0.346", "Si -0.516 1.591 1.704", "Si 0.389 -0.368 2.629", "Si -2.395 1.059 0.401", "Si -1.772 -0.402 -1.326", "Si -0.151 0.630 -2.676", "H -2.850 -3.300 0.350", "H -0.534 -3.320 -1.445", "H 1.585 -3.091 1.494", "H 3.022 -1.736 -1.552", "H 3.824 -0.490 0.345", "H 2.763 1.818 -2.243", "H 0.550 3.876 -0.231", "H 2.293 2.974 1.164", "H -0.912 2.523 2.800", "H 1.577 -0.027 3.460", "H -0.615 -1.022 3.514", "H -2.979 2.306 -0.166", "H -3.434 0.418 1.254", "H -2.968 -0.747 -2.151", "H -0.719 1.867 -3.280", "H 0.240 -0.282 -3.787"], "the reactants' complex": ["O 2.089 -0.766 0.505", "Si 0.666 -0.532 1.366", "H 1.102 -0.465 2.785", "Si -0.370 1.487 0.749", "Si -2.301 1.808 2.049", "Si -3.788 0.024 1.716", "Si -4.375 -0.085 -0.555", "Si -2.451 -0.416 -1.860", "Si -0.984 1.384 -1.515", "Si -1.446 -2.438 -1.217", "Si -0.816 -2.327 1.043", "Si -2.737 -1.977 2.349", "O 4.626 0.245 -1.998", "O 3.678 3.099 0.972", "O 4.260 0.630 0.496", "O 2.188 -1.059 -2.165", "H 2.038 -0.914 -0.479", "H 0.577 2.622 0.962", "H -1.931 1.899 3.489", "H -2.951 3.091 1.661", "H -5.011 0.230 2.546", "H -5.331 -1.206 -0.774", "H -5.050 1.179 -0.961", "H -2.830 -0.481 -3.302", "H 0.231 1.218 -2.364", "H -1.645 2.654 -1.921", "H -2.419 -3.550 -1.405", "H -0.261 -2.723 -2.071", "H -0.152 -3.601 1.449", "H -3.672 -3.121 2.164", "H -2.365 -1.917 3.790", "H 5.372 -0.338 -2.210", "H 3.813 -0.279 -2.194", "H 2.084 -1.973 -2.478", "H 2.713 3.219 0.969", "H 4.006 3.705 0.287", "H 4.492 0.513 -0.505", "H 4.034 1.614 0.661", "H 3.402 0.096 0.615", "H 1.516 -0.549 -2.647"], "saddle 1": ["O -1.467 0.058 2.772", "Si -0.682 0.016 1.288", "H -1.382 1.480 0.979", "Si 1.416 1.021 0.924", "Si 1.044 2.873 -0.467", "Si 0.008 2.165 -2.454", "Si 1.451 0.651 -3.525", "Si 1.829 -1.221 -2.156", "Si 2.846 -0.484 -0.170", "Si -0.232 -2.281 -1.768", "Si -1.683 -0.790 -0.683", "Si -2.036 1.072 -2.066", "O -1.490 -3.760 1.833", "O -2.610 3.256 1.429", "O 1.902 -1.755 3.594", "O 0.111 -1.699 1.689", "H -1.316 -0.706 3.348", "H 2.020 1.466 2.215", "H 2.335 3.530 -0.819", "H 0.199 3.885 0.228", "H -0.219 3.342 -3.344", "H 0.853 0.216 -4.819", "H 2.747 1.321 -3.830", "H 2.747 -2.163 -2.864", "H 3.171 -1.639 0.711", "H 4.132 0.183 -0.524", "H -0.798 -2.694 -3.084", "H -0.039 -3.516 -0.959", "H -2.985 -1.456 -0.384", "H -3.015 2.006 -1.443", "H -2.594 0.646 -3.381", "H -2.410 -3.485 1.984", "H -1.965 2.293 1.227", "H -1.505 -4.209 0.972", "H -2.021 4.019 1.270", "H -3.288 3.285 0.725", "H 2.787 -1.716 3.196", "H 1.849 -0.965 4.156", "H -0.500 -2.500 1.766", "H 0.789 -1.743 2.437"], "the products' complex": ["O 0.957 2.257 0.954", "Si -0.281 1.144 0.789", "H -1.759 0.414 -4.043", "Si -0.540 -0.056 2.793", "Si 1.545 -1.019 3.277", "Si 2.205 -2.408 1.501", "Si 0.591 -4.088 1.202", "Si -1.493 -3.128 0.703", "Si -2.154 -1.728 2.469", "Si -1.327 -1.867 -1.271", "Si 0.319 -0.215 -1.025", "Si 2.393 -1.172 -0.488", "O 0.359 3.717 -2.911", "O -1.883 2.864 -2.201", "O 2.183 3.227 -1.263", "O -1.698 1.915 0.352", "H 1.023 2.798 1.757", "H -0.954 0.879 3.880", "H 1.459 -1.822 4.528", "H 2.553 0.057 3.488", "H 3.522 -3.030 1.823", "H 0.482 -4.906 2.442", "H 1.006 -4.991 0.092", "H -2.510 -4.203 0.518", "H -3.468 -1.102 2.156", "H -2.308 -2.526 3.716", "H -0.976 -2.758 -2.411", "H -2.636 -1.226 -1.571", "H 0.428 0.609 -2.261", "H 2.839 -2.070 -1.588", "H 3.408 -0.094 -0.333", "H 1.791 2.897 -0.416", "H 0.296 4.684 -2.996", "H -0.580 3.350 -2.587", "H 1.116 3.497 -2.210", "H -2.107 2.090 -2.745", "H 2.756 2.511 -1.581", "H -2.461 0.573 -4.293", "H -1.876 2.538 -1.267", "H -2.219 2.386 1.022"]}, "run_times": ["search by a learned potential (OrbMol-v2) plus a model of solvation (40 atoms): 1,111 s on 32 vCPUs (AMD EPYC).", "convergence of saddles, with the descents to their ends, by B3LYP-D4 in C-PCM water, in PySCF, 7 runs (40 atoms): 191 to 11,888 s each on 32 vCPUs (AMD EPYC, Intel Xeon).", "relaxation of the lowest candidates by B3LYP-D4 in C-PCM water, in PySCF, 4 runs (40 atoms): 650 to 2,101 s each on 32 vCPUs (AMD EPYC, Intel Xeon).", "vibrations by B3LYP-D4 in C-PCM water, in PySCF, 10 runs (27 to 40 atoms): 805 to 2,519 s each on 32 vCPUs (AMD EPYC, Intel Xeon).", "def2-TZVPD single points in PySCF, in four functionals in SMD water, and in ωB97M-V also in C-PCM and a vacuum, 7 runs (40 atoms): 867 to 1,402 s each on 16 vCPUs (AMD EPYC, Intel Xeon).", "search by a learned potential (OrbMol-v2) plus a model of solvation, 3 runs (13 to 28 atoms): 56 to 310 s each on 16 vCPUs (AMD EPYC).", "relaxation of the lowest candidates by B3LYP-D4 in C-PCM water, in PySCF, 2 runs (27 to 28 atoms): 231 to 405 s each on 16 vCPUs (AMD EPYC).", "relaxation of the lowest candidates by B3LYP-D4 in C-PCM water, in PySCF, 3 runs (2 to 13 atoms): 12 to 107 s each on 4 vCPUs (AMD EPYC).", "vibrations by B3LYP-D4 in C-PCM water, in PySCF, 3 runs (2 to 13 atoms): 4 to 149 s each on 4 vCPUs (AMD EPYC, Intel Xeon).", "search by a learned potential (OrbMol-v2) plus a model of solvation, 2 runs (2 to 3 atoms): 10 to 13 s each on 4 vCPUs (AMD EPYC).", "def2-TZVPD single points in PySCF, in four functionals in SMD water, and in ωB97M-V also in C-PCM and a vacuum, 2 runs (27 to 28 atoms): 688 to 810 s each on 8 vCPUs (AMD EPYC, Intel Xeon).", "def2-TZVPD single points in PySCF, in four functionals in SMD water, and in ωB97M-V also in C-PCM and a vacuum, 3 runs (2 to 13 atoms): 5 to 98 s each on 4 vCPUs (AMD EPYC)."]}